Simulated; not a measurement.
{"formula": "In2O3", "crystal": "In2O3", "space_group": "Ia-3", "property": "how much a point defect lowers the lattice thermal conductivity", "of": {"defect": "Li on In's site", "site": "24d (0.2838, 0, 0.25)", "charge": 1, "unpaired_electrons": 1, "guest's_distance_from_that_site_in_r²SCAN_Å": 0.42, "masses_amu": {"Li": 6.9, "In": 114.8}, "1e20_per_cm3_as_percent_of_the_atoms": 0.13}, "series": ["Defects on In's site in In2O3, at a charge of +1, as scatterers of heat", "Li on In's site in In2O3, at each charge, as a scatterer of heat", "Li on In's site in different crystals, at a charge of +1, as a scatterer of heat"], "method": {"programs": "VASP 6.6.1 for the forces, phono3py 4.13 for three-phonon scattering and the Boltzmann equation, FourPhonon 1.3 for four-phonon scattering, and our own scripts for the sum over the three lowest branches, isotope scattering (by Tamura's formula), relaxations, force constants and T-matrix", "steps": ["The defect's spin and starting structure were taken from a separate search of ours in VASP, among several structures.", "It was relaxed in r²SCAN in supercells of 80 and 160 sites, and from r²SCAN's structure in HSE06 and in PBEsol in 80, each at that method's own lattice constants, in a uniform background charge, with its spin held. Its distances and stretching constants are given for the large supercell in r²SCAN, and for the small one in the other two. ", "In each of those, force constants were calculated for the guest and its first neighbours, and for any far-moved or spin-bearing atoms and their neighbours, by moves of ±0.02 Å, with symmetry used for equivalent atoms. In r²SCAN's small supercell that was done for the nearest 17 atoms, out to about the second neighbours, and every method takes the outer ones' part from there. In r²SCAN's large supercell it was also done for 4 atoms at the ends of the bonds beyond those that the strain weakens most, and every method takes their part from there. HSE06 and PBEsol take the change from the small supercell to the large one from r²SCAN. Further out, to about 9 Å, the change in the force constants comes from the defect's strain and the pure crystal's third-order constants.", "Each phonon's rate of scattering is the T-matrix's, which holds to all orders for one defect in an endless crystal (after Mingo and others, 2010). It's averaged over the defect's orientations, multiplied by the concentration, and added to the phonon's other rates. A rate that is given for a frequency is a weighted mean over the phonons within about 12% of it, each scaled to it as the fourth power (or within about 20% and as the square, for the pure crystal's). So near a sharp resonance it can be far from the rate at that very frequency. Mass and bonds interfere, so their separate parts don't add up to the whole. A resonance here is a frequency at which one scattering channel's phase shift rises through an odd multiple of π/2, where that channel scatters as strongly as it can. It may be sharp or very broad, and is counted only if the shift goes on by at least 0.1π before it falls back. The shifts are found with the crystal's spectrum smoothed over about 0.2% of its highest frequency, so a resonance that needs a sharper feature of that spectrum, such as a flat band's edge, isn't counted. In 200 tests on coarser grids of frequencies and wavevectors, 96% gave the same result within 3%. In the others the lowest resonance moved by up to 60%, or was found on only one grid.", "The pure crystal was relaxed in each method, at 0 K and with no thermal expansion. HSE06's was relaxed in r²SCAN with the hybrid's change in the forces and stress added, as found in a supercell of 80 atoms.", "Its harmonic force constants come from moving each atom by ±0.02 Å, in r²SCAN in a supercell of 160 atoms. HSE06's and PBEsol's are those, plus the method's own difference from r²SCAN in 80 atoms. Each supercell has one k-point, away from Γ, and a cutoff of 420 eV. The dipoles' long-range part has VASP's Born charges in PBEsol, and the electronic permittivity in r²SCAN from our DFT code. It's multiplied by 1.06 in HSE06 and 0.88 in PBEsol, as fitted to their distant force constants.", "Its third- and fourth-order constants were fitted to the forces in small, randomly shaken supercells, in r²SCAN and in PBEsol. HSE06 has no fit of its own. It takes r²SCAN's, with the third order multiplied by 1.03, the ratio of the two methods' cubic forces in one shaken supercell.", "The conductivity is the lattice's alone, with three-phonon, four-phonon and natural isotope scattering, and is a mean over directions unless one is named. Relaxation times were summed over a mesh of 343 wavevectors, except in the three lowest branches, which our own script summed over 6,000 distinct ones that crowd towards Γ. There the three- and four-phonon rates are interpolated, with the three-phonon ones near Γ calculated on meshes two and four times as fine. For longer waves than were calculated, both are taken to fall as the square of the frequency. What the full solution of the Boltzmann equation adds to the relaxation times' result was taken from a mesh of 125 wavevectors, and the tunnelling between branches was added."], "known_error": "This method missed our pass mark against measurements at 300 K. For 11 impurities that give few free carriers, r²SCAN's added thermal resistivity is typically off by a factor of 1.6, either way, where the mark was 1.5. The worst three are off by 2.5 to 3, and the conductivity itself typically by 22%. Of 21 pairs of their samples that differ clearly, 15 are in the right order. A twelfth impurity gave no result. No oxide is in that check. It's much worse for dopants that give free carriers. For five in Si, 3C-SiC and GaN, the measured added resistivity is typically four times r²SCAN's, and can be far more, probably because the carriers' own scattering is left out. So these values aren't those of a crystal with that many free carriers. The change in the force constants is cut off beyond the nearest atoms, in every method alike. Against r²SCAN's own forces for a frozen sound wave, on ten dopants, that put the bonds' part of the scattering off by about 10% in the middle of the acoustic band, and by a typical factor of 1.5 (2.7 at worst) at the lowest frequencies tested, either way. Against published calculations of 12 defects, r²SCAN's added resistivity is within 40% for nine. For three shallow dopants it's about two to four times smaller than theirs, which we haven't explained."}, "results": {"r²SCAN": {"mean_conductivity_at_300_K_without_free_carriers_W_per_m_K": {"pure": 12.9, "1e17 per cm³": 12.9, "1e18 per cm³": 12.8, "1e19 per cm³": 12.2, "1e20 per cm³": 9.07, "1e21 per cm³": 4.31}, "defects_per_cm3_that_lower_it_by": {"a tenth": 2.1e+19, "half": 3.3e+20}, "with_1e20_defects_per_cm3": {"fall_at_300_K_percent": 30, "added_thermal_resistivity_at_300_K_m_K_per_kW": 33, "conductivity_at_300_K_with_part_of_the_scattering_W_per_m_K": {"the change of mass alone": 12.2, "the change of the bonds alone": 8.4}, "other_conductivities_W_per_m_K": {"at 200 K": {"pure": 22.4, "with_defects": 13.0}, "at 400 K": {"pure": 9.29, "with_defects": 7.19}, "at 600 K": {"pure": 6.12, "with_defects": 5.19}, "with boundaries that limit free paths to 20 nm, at 300 K": {"pure": 3.85, "with_defects": 3.14}, "with boundaries that limit free paths to 100 nm, at 300 K": {"pure": 6.41, "with_defects": 4.66}, "with boundaries that limit free paths to 1000 nm, at 300 K": {"pure": 10.1, "with_defects": 6.91}}, "below_which_half_of_the_heat_is_carried_by_relaxation_times_at_300_K": {"frequency_THz": {"pure": 1.6}, "free_path_nm": {"pure": 140}}, "mean_scattering_rates_of_phonons_at_300_K_per_ns": {"0.5 THz": {"by_the_defects": 0.24, "by_their_mass_alone": 0.013, "by_their_bonds_alone": 0.23, "in_the_pure_crystal": 4.0}, "1 THz": {"by_the_defects": 4.2, "by_their_mass_alone": 0.2, "by_their_bonds_alone": 4.5, "in_the_pure_crystal": 14}, "1.5 THz": {"by_the_defects": 27, "by_their_mass_alone": 0.91, "by_their_bonds_alone": 91, "in_the_pure_crystal": 30}, "2 THz": {"by_the_defects": 73, "by_their_mass_alone": 2.6, "by_their_bonds_alone": 100, "in_the_pure_crystal": 52}, "3 THz": {"by_the_defects": 100, "by_their_mass_alone": 11, "by_their_bonds_alone": 120, "in_the_pure_crystal": 110}, "4 THz": {"by_the_defects": 120, "by_their_mass_alone": 36, "by_their_bonds_alone": 120, "in_the_pure_crystal": 190}}}, "lowest_resonance": {"frequency_THz": 3.8}, "the_guest's_neighbours": [{"to": "2 O", "distance_Å": 2.01, "stretching_constant_eV_per_Å2": 1.2}, {"to": "2 O", "distance_Å": 2.16, "stretching_constant_eV_per_Å2": -0.3}, {"to": "2 O", "distance_Å": 2.28, "stretching_constant_eV_per_Å2": 0.4}], "In's_neighbours_in_the_pure_crystal": [{"to": "2 O", "distance_Å": 2.14, "stretching_constant_eV_per_Å2": 6.1}, {"to": "2 O", "distance_Å": 2.21, "stretching_constant_eV_per_Å2": 3.6}, {"to": "2 O", "distance_Å": 2.23, "stretching_constant_eV_per_Å2": 3.3}], "principal_stiffnesses_against_moving_that_atom_alone_eV_per_Å2": {"Li": [1.8, 3.5, 4.7], "In in the pure crystal": [12.9, 16.6, 19.3]}}, "HSE06": {"mean_conductivity_at_300_K_without_free_carriers_W_per_m_K": {"pure": 12.3, "1e17 per cm³": 12.3, "1e18 per cm³": 12.2, "1e19 per cm³": 11.9, "1e20 per cm³": 9.56, "1e21 per cm³": 5.0}, "defects_per_cm3_that_lower_it_by": {"a tenth": 3.4e+19, "half": 5.5e+20}, "with_1e20_defects_per_cm3": {"fall_at_300_K_percent": 22, "added_thermal_resistivity_at_300_K_m_K_per_kW": 23, "conductivity_at_300_K_with_part_of_the_scattering_W_per_m_K": {"the change of mass alone": 11.8, "the change of the bonds alone": 8.62}, "other_conductivities_W_per_m_K": {"at 200 K": {"pure": 21.1, "with_defects": 14.2}, "at 400 K": {"pure": 8.93, "with_defects": 7.44}, "at 600 K": {"pure": 5.99, "with_defects": 5.33}, "with boundaries that limit free paths to 20 nm, at 300 K": {"pure": 3.85, "with_defects": 3.22}, "with boundaries that limit free paths to 100 nm, at 300 K": {"pure": 6.29, "with_defects": 4.89}, "with boundaries that limit free paths to 1000 nm, at 300 K": {"pure": 9.77, "with_defects": 7.39}}, "below_which_half_of_the_heat_is_carried_by_relaxation_times_at_300_K": {"frequency_THz": {"pure": 1.6}, "free_path_nm": {"pure": 130}}, "mean_scattering_rates_of_phonons_at_300_K_per_ns": {"0.5 THz": {"by_the_defects": 0.12, "by_their_mass_alone": 0.013, "by_their_bonds_alone": 0.12, "in_the_pure_crystal": 4.2}, "1 THz": {"by_the_defects": 2.0, "by_their_mass_alone": 0.18, "by_their_bonds_alone": 2.3, "in_the_pure_crystal": 14}, "1.5 THz": {"by_the_defects": 11, "by_their_mass_alone": 0.85, "by_their_bonds_alone": 54, "in_the_pure_crystal": 32}, "2 THz": {"by_the_defects": 36, "by_their_mass_alone": 2.4, "by_their_bonds_alone": 74, "in_the_pure_crystal": 55}, "3 THz": {"by_the_defects": 110, "by_their_mass_alone": 11, "by_their_bonds_alone": 120, "in_the_pure_crystal": 120}, "4 THz": {"by_the_defects": 130, "by_their_mass_alone": 35, "by_their_bonds_alone": 130, "in_the_pure_crystal": 210}}}, "lowest_resonance": {"frequency_THz": 3.0}, "the_guest's_neighbours": [{"to": "2 O", "distance_Å": 1.99, "stretching_constant_eV_per_Å2": 1.2}, {"to": "2 O", "distance_Å": 2.17, "stretching_constant_eV_per_Å2": -0.5}, {"to": "2 O", "distance_Å": 2.3, "stretching_constant_eV_per_Å2": 0.2}], "In's_neighbours_in_the_pure_crystal": [{"to": "2 O", "distance_Å": 2.13, "stretching_constant_eV_per_Å2": 5.9}, {"to": "2 O", "distance_Å": 2.21, "stretching_constant_eV_per_Å2": 3.4}, {"to": "2 O", "distance_Å": 2.22, "stretching_constant_eV_per_Å2": 3.3}], "principal_stiffnesses_against_moving_that_atom_alone_eV_per_Å2": {"Li": [1.6, 3.6, 4.7], "In in the pure crystal": [12.9, 16.7, 19.6]}}, "PBEsol": {"mean_conductivity_at_300_K_without_free_carriers_W_per_m_K": {"pure": 12.2, "1e17 per cm³": 12.2, "1e18 per cm³": 12.1, "1e19 per cm³": 11.5, "1e20 per cm³": 8.34, "1e21 per cm³": 3.89}, "defects_per_cm3_that_lower_it_by": {"a tenth": 1.9e+19, "half": 2.9e+20}, "with_1e20_defects_per_cm3": {"fall_at_300_K_percent": 32, "added_thermal_resistivity_at_300_K_m_K_per_kW": 38, "conductivity_at_300_K_with_part_of_the_scattering_W_per_m_K": {"the change of mass alone": 11.6, "the change of the bonds alone": 7.79}, "other_conductivities_W_per_m_K": {"at 200 K": {"pure": 21.1, "with_defects": 11.8}, "at 400 K": {"pure": 8.81, "with_defects": 6.64}, "at 600 K": {"pure": 5.85, "with_defects": 4.87}, "with boundaries that limit free paths to 20 nm, at 300 K": {"pure": 3.67, "with_defects": 2.98}, "with boundaries that limit free paths to 100 nm, at 300 K": {"pure": 6.1, "with_defects": 4.35}, "with boundaries that limit free paths to 1000 nm, at 300 K": {"pure": 9.62, "with_defects": 6.35}}, "below_which_half_of_the_heat_is_carried_by_relaxation_times_at_300_K": {"frequency_THz": {"pure": 1.5}, "free_path_nm": {"pure": 130}}, "mean_scattering_rates_of_phonons_at_300_K_per_ns": {"0.5 THz": {"by_the_defects": 0.34, "by_their_mass_alone": 0.015, "by_their_bonds_alone": 0.33, "in_the_pure_crystal": 4.2}, "1 THz": {"by_the_defects": 6.4, "by_their_mass_alone": 0.21, "by_their_bonds_alone": 7.0, "in_the_pure_crystal": 14}, "1.5 THz": {"by_the_defects": 43, "by_their_mass_alone": 0.98, "by_their_bonds_alone": 120, "in_the_pure_crystal": 31}, "2 THz": {"by_the_defects": 81, "by_their_mass_alone": 2.8, "by_their_bonds_alone": 110, "in_the_pure_crystal": 56}, "3 THz": {"by_the_defects": 100, "by_their_mass_alone": 11, "by_their_bonds_alone": 110, "in_the_pure_crystal": 120}, "4 THz": {"by_the_defects": 120, "by_their_mass_alone": 35, "by_their_bonds_alone": 110, "in_the_pure_crystal": 190}}}, "lowest_resonance": {"frequency_THz": 3.8}, "the_guest's_neighbours": [{"to": "2 O", "distance_Å": 2.0, "stretching_constant_eV_per_Å2": 1.2}, {"to": "2 O", "distance_Å": 2.16, "stretching_constant_eV_per_Å2": -0.3}, {"to": "2 O", "distance_Å": 2.26, "stretching_constant_eV_per_Å2": 0.5}], "In's_neighbours_in_the_pure_crystal": [{"to": "2 O", "distance_Å": 2.14, "stretching_constant_eV_per_Å2": 5.8}, {"to": "2 O", "distance_Å": 2.21, "stretching_constant_eV_per_Å2": 3.5}, {"to": "2 O", "distance_Å": 2.23, "stretching_constant_eV_per_Å2": 3.3}], "principal_stiffnesses_against_moving_that_atom_alone_eV_per_Å2": {"Li": [1.7, 3.2, 4.3], "In in the pure crystal": [12.3, 15.7, 18.3]}}}, "agreement": "At 300 K, 1e20 of these defects per cm³ lower the mean conductivity by 30% in r²SCAN, 22% in HSE06 and 32% in PBEsol. So the methods roughly agree on the added resistivity, whose largest value is 1.63 times the smallest. Beside that of the In that it replaces, the guest's mean stiffness is 79% lower in r²SCAN, 80% lower in HSE06 and 80% lower in PBEsol. In every method the change of the bonds alone scatters more than that of mass. The lowest resonance is at 3.8 THz in r²SCAN, 3.0 THz in HSE06 and 3.8 THz in PBEsol.", "structure": {"host": {"cell_in_Å": {"r²SCAN": {"a": 10.176}, "HSE06": {"a": 10.151}, "PBEsol": {"a": 10.17}}, "sites_in_r²SCAN": [["In", "8a", 0.0, 0.0, 0.0], ["In", "24d", 0.2838, 0.0, 0.25], ["O", "48e", 0.0954, 0.1402, 0.6321]], "starting_structure": "a measured one from the Crystallography Open Database"}, "the_guest's_place_in_r²SCAN_as_fractions_of_the_cell": [0.325, 0.0, 0.25], "nearby_atoms_in_r²SCAN_in_Å_from_the_guest_with_x_along_a_and_y_in_the_plane_of_a_and_b": [["Li", 0.0, 0.0, 0.0], ["O", 0.7, -1.43, -1.22], ["O", 0.7, 1.43, 1.22], ["O", 0.4, 1.37, -1.62], ["O", 0.4, -1.37, 1.62], ["O", -2.17, -0.46, -0.49], ["O", -2.17, 0.46, 0.5], ["In", 1.74, 0.01, -2.52], ["In", 1.72, 2.5, -0.34], ["In", 1.72, -2.5, 0.34], ["In", 1.74, -0.01, 2.52], ["O", 3.14, 0.96, -1.11], ["O", 3.14, -0.96, 1.11], ["In", -0.68, 2.24, 2.58], ["In", -0.68, -2.24, -2.58]]}, "notes": {"on all the methods": ["These values are for this defect alone, spread at random, with no clusters or precipitates. The higher concentrations may be far more than the crystal can dissolve.", "A charged defect comes with free carriers or with other defects that balance its charge, and their own scattering is left out, as is any heat that carriers conduct. For a shallow dopant, the free carriers can scatter more than the dopant does.", "The charge's pull on the ions is included only within the supercell. In 16 tests in r²SCAN, carrying it on to 11 Å by Coulomb's law typically raised the added resistivity by about 10% (from −4 to +21%), so it's probably a little low here, unless other charges screen that pull. The rates at the lowest frequencies typically rose by half, and at most nearly threefold, while some others fell. In 56 more tests it moved the lowest resonance by over 10% in about a tenth, and at most by a factor of two.", "Scattering by the defect's spin, or by its hopping between equivalent distortions, is left out.", "Spin–orbit coupling is left out.", "In r²SCAN, the added resistivity at 1e20 per cm³ changes by 3.3% without the finest mesh of wavevectors, by relaxation times, and by 2.1% if the second neighbours' own force constants come from the strain alone.", "The pure crystal's own force constants and scattering rates were calculated once beforehand, in 3,267 core-hours, which the runs below leave out.", "VASP prints its BRMIX warning once in a charged cell's first, rough run, since that starts from neutral atoms' density. That one is harmless."], "on r²SCAN": ["The guest is held so loosely that it would move by 0.15 Å (root mean square) along its softest direction at 300 K, against 0.07 Å in the pure crystal. Harmonic force constants describe that poorly, so these values are rough."], "on HSE06": ["The guest is held so loosely that it would move by 0.17 Å (root mean square) along its softest direction at 300 K, against 0.07 Å in the pure crystal. Harmonic force constants describe that poorly, so these values are rough."]}, "run_times": ["r²SCAN relaxation in VASP, 4 runs (80 to 160 atoms): 438 to 7,972 s each on 32 vCPUs (AMD EPYC, Intel Xeon).", "r²SCAN force constants in VASP, 14 runs (80 to 160 atoms): 947 to 12,119 s each on 32 vCPUs (AMD EPYC, Intel Xeon).", "the change in the force constants, and the supercell's stability, 5 runs: 2 to 3 s each on 4 vCPUs (AMD EPYC, Intel Xeon).", "the T-matrix, and the Boltzmann equation in phono3py, 3 runs: 264 to 329 s each on 16 vCPUs (Intel Xeon).", "the scattering's phase shifts, for any resonances, 3 runs: 117 to 121 s each on 16 vCPUs (AMD EPYC).", "HSE06 relaxation in VASP, 2 runs (80 atoms): 872 to 2,349 s each on 32 vCPUs (AMD EPYC, Intel Xeon).", "HSE06 single point, with the orbitals' phases, in VASP (80 atoms): 1,497 s on 32 vCPUs (Intel Xeon).", "HSE06 force constants in VASP, 7 runs (80 atoms): 2,893 to 5,574 s each on 32 vCPUs (AMD EPYC, Intel Xeon).", "PBEsol relaxation in VASP (80 atoms): 1,268 s on 16 vCPUs (AMD EPYC).", "PBEsol force constants in VASP, 3 runs (80 atoms): 1,093 to 1,945 s each on 16 vCPUs (AMD EPYC)."]}